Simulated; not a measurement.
{"formula": "Sc5GaSi2", "space_group": "I4/mcm", "property": "magnetic ground state among collinear orders", "method": {"name": "r²SCAN", "program": "dft", "known_error": "On metals with no moment on V to Ni or in an f shell in our tests, it told rightly whether a magnet has a net moment or is an antiferromagnet in 4 of 7, gave moments to 7 of 18 that have no magnetic order, and made weak magnets' moments several times too large. Its competing phases and elements may have used any of our builds. Put on one zero, their energies agreed within 0.13 meV per atom in nine of ten, but about one magnetic run in fifty ended in another state."}, "notes": ["The moments are spins alone, and a site's is that within a sphere whose radius is about 0.4 of its atom's shortest bond.", "A label such as Sc2 counts that element's sites, in the structure's order."], "caution": "Some of these results are doubtful; see the notes after them.", "structure": {"cell": {"a": 7.091, "c": 12.735}, "sites": [["Sc", "4c", 0, 0, 0], ["Sc", "16l", 0.1685, 0.6685, 0.1437], ["Ga", "4a", 0, 0, 0.25], ["Si", "8h", 0.3727, 0.8727, 0]], "relaxed_in": "r²SCAN", "starting_structure": "a calculated one from the Alexandria database"}, "values": {"magnetic_order": "ferromagnetic", "kind_of_order_is_decided_in_this_method": false, "net_moment_μB_per_formula_unit": 0.34, "magnetisation_T": 0.025, "site_moments_μB": {"Sc2": 0.03}, "spin_polarisation_at_fermi_level_percent": -19}, "ground_state": {"method": "r²SCAN", "program": "dft", "energy_above_hull_meV_per_atom": 29}, "notes_on_the_results": {"notes": ["The polarisation is averaged over about 0.1 eV, and is negative since it favours the minority spin.", "The magnetic order is undecided, since a rougher run with opposed spins, which are slight within the atomic spheres, ended near or below parallel spins and wasn't followed up. The values are for the lowest of the other states. DFT often gives a metal weak moments that the real one lacks, so this one's may not be real.", "No state is clearly lower than this one, of those found from seven collinear starts. One rougher run, whose opposed spins are slight within the atomic spheres, ended 0.2 meV per magnetic atom below parallel spins, and isn't counted among the other states. The atoms that count as magnetic here are 4/5 of the Sc."]}}